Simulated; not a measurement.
{"formula": "Mg12Pd5Ga2", "space_group": "C2/m", "property": "Bader charges", "method": {"name": "r²SCAN, with Bader's analysis of the density", "program": "our DFT code", "known_error": "In our tests on over 100 crystals, our DFT code's and VASP's mean charges of an element differed by 0.01 e in the median, and by about 0.3 e at most, in perchlorates, where our DFT code's match a calculation with all the electrons."}, "notes": ["Sites are numbered by element in the order of the structure's list, and are given only where an element's atoms differ by 0.05 e or more.", "A Bader charge is not an oxidation state: in a salt it's usually smaller, and in an alloy it also counts how the atoms share the space.", "Our own script averages the atoms' charges, and gives any maximum of the density on a bond between two like atoms of a non-metal or metalloid to those atoms.", "Electrons between the atoms, as in an electride, count as an atom's unless the density has a maximum there."], "values": {"mean_charges_e": {"Mg": 1.41, "Pd": -2.57, "Ga": -2.06}, "charges_of_unlike_sites_e": {"Pd1": -2.66, "Pd2": -3.02, "Pd3": -2.07}, "mean_basin_volumes_Å3": {"Mg": 8.1, "Pd": 36.9, "Ga": 36.6}}, "structure": {"cell": {"a": 11.06, "b": 8.975, "c": 7.251, "beta": 100.08}, "sites": [["Mg", "4i", 0.1096, 0, 0.6578], ["Mg", "4i", 0.4036, 0, 0.7559], ["Mg", "8j", 0.11, 0.2662, 0.8935], ["Mg", "8j", 0.1715, 0.1647, 0.2925], ["Pd", "2a", 0, 0, 0], ["Pd", "4i", 0.2482, 0, 0.9965], ["Pd", "4i", 0.3772, 0, 0.3749], ["Ga", "4h", 0, 0.273, 0.5]], "relaxed_in": "r²SCAN", "starting_structure": "a calculated one from the Alexandria database"}, "ground_state": {"method": "r²SCAN", "program": "our DFT code", "energy_above_hull_meV_per_atom": 61, "magnetic_order": "none"}, "run_times": {"this_property": ["Our DFT code, r²SCAN single point with Bader charges (19 atoms, 288 k-points): 42 s on 16 vCPUs (Intel Xeon)."]}}